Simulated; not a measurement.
{"formula": "Sr3La4O9", "space_group": "R3", "property": "band gap under pressure", "method": {"name": "r²SCAN, from cells of slightly less and more volume with the shape and atoms relaxed, at 0 K", "program": "dft", "known_error": "In our tests of r²SCAN on nine mostly stiff crystals without moments, the gap's dE/d ln V was on average 1.0 eV from the measured one and its dE/dP 7 meV per GPa, though a soft crystal's error per GPa can be many times that."}, "notes": ["The remaining notes are on the crystal's structure and ground state.", "The gap in r²SCAN is typically 20 to 30% too narrow, by our tests."], "caution": "Some of these results are doubtful; see the notes after them.", "values": {"gap_slope_with_pressure_meV_per_GPa": 21.5, "gap_slope_with_log_volume_eV": -2.08, "least_direct_gap_slope_with_log_volume_eV": -2.08, "hydrostatic_bulk_modulus_GPa": 97.0}, "structure": {"cell": {"a": 6.197, "c": 26.864}, "sites": [["Sr", "3a", 0, 0, 0], ["Sr", "3a", 0, 0, 0.1804], ["Sr", "3a", 0, 0, 0.5676], ["La", "3a", 0, 0, 0.3085], ["La", "3a", 0, 0, 0.4365], ["La", "3a", 0, 0, 0.7412], ["La", "3a", 0, 0, 0.8727], ["O", "9b", 0.0002, 0.6186, 0.1522], ["O", "9b", 0.0206, 0.6443, 0.0376], ["O", "9b", 0.0496, 0.3376, 0.9239]], "relaxed_in": "r²SCAN", "starting_structure": "a calculated one from the Alexandria database"}, "ground_state": {"method": "r²SCAN", "program": "dft", "energy_above_hull_meV_per_atom": 113, "band_gap_eV": 3.53, "magnetic_order": "none"}, "notes_on_the_results": {"notes": ["With 2% less and more volume (steps of 0.02 in ln V), and the shape and atoms relaxed, the pressure changes by +2.03 and −1.85 GPa, which is a bulk modulus of 97.0 GPa. Each 1% of volume changes a by 0.33% and c by 0.35%.", "The r²SCAN gap changes by +41 meV when squeezed and by −42 meV when stretched, so dE/d ln V is −2.08 eV and dE/dP is 21.5 meV per GPa.", "The gap stays direct, so the least direct gap has nearly the same slope.", "Its elastic constants didn't settle whether the structure is mechanically stable, and these results are for it with its symmetry kept.", "The remaining notes are on the crystal's structure and ground state.", "Another structure of this formula, one from the Materials Project in space group Cc, lies 74 meV per atom below the crystal."]}, "run_times": {"this_property": ["r²SCAN relaxation in a fixed cell, 5 runs (16 atoms, 196 k-points): from 21 s to 44 s (both of those: 3 steps) on 16 vCPUs, summing to 2.5 min.", "r²SCAN single point with band energies, 3 runs (16 atoms, 32 k-points, bands at 35 k-points): 24 s each on 4 vCPUs (AMD EPYC), summing to 72 s.", "Together these used 45 vCPU-minutes."]}}